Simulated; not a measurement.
{"formula": "CdSiAs2", "space_group": "I-42d", "property": "relaxed structure and ground state", "method": {"name": "vdW-DF-cx", "program": "VASP 6.6.1", "in_general": "The crystal is relaxed with density functional theory in VASP, a plane-wave PAW code, using vdW-DF-cx, a nonlocal van der Waals functional, with spin. DFT starts from a learned potential's guess (PET-MAD or PET-OMat) where that lies near the starting structure, and from the starting structure too where the guess goes far. A few collinear magnetic orders are tried wherever a moment survives, and the relaxation keeps the starting symmetry unless such an order lowers it. All this is at 0 K, for perfectly ordered crystals, without zero-point energy, spin–orbit coupling or a Hubbard U. VASP gives the energies, forces and stresses, and our own optimiser moves the atoms and the cell, with the stress corrected for the finite cutoff."}, "values": {"volume_Å3_per_atom": 23.78, "density_g_per_cm3": 5.07, "formation_energy_eV_per_atom": -0.089, "band_gap_eV": 0.61, "least_direct_gap_eV": 0.61, "magnetic_order": "none"}, "structure": {"cell": {"a": 5.897, "c": 10.942}, "sites": [["Cd", "4a", 0, 0, 0], ["Si", "4b", 0, 0, 0.5], ["As", "8d", 0.2876, 0.25, 0.125]], "relaxed_in": "vdW-DF-cx", "starting_structure": "a calculated one from the Materials Project", "before_relaxation": {"space_group": "I-42d", "cell": {"a": 5.915, "c": 10.983}, "sites": [["Cd", "4a", 0, 0, 0], ["Si", "4b", 0, 0, 0.5], ["As", "8d", 0.2907, 0.25, 0.125]]}}, "notes_on_the_results": {"notes": ["Relaxed CdSiAs₂: space group I-42d, 8 atoms in the primitive cell, 23.78 Å³ per atom, 5.07 g/cm³", "Neighbours: Cd has 4 As at 2.63 Å [CdAs₄ tetrahedron, angles 106 to 117°]. Si has 4 As at 2.37 Å [SiAs₄ tetrahedron]. As has 2 Si at 2.37 Å (116° apart) and 2 Cd at 2.63 Å.", "Formation energy: −0.089 eV per atom, from hcp Cd (space group P6_3/mmc), Si (space group Fd-3m) and grey As (space group R-3m).", "Magnetism: no moments survive from a start with parallel spins.", "Band gap (vdW-DF-cx): 0.61 eV, direct, at Γ."]}, "run_times": {"this_calculation": ["VASP, vdW-DF-cx single point, 3 runs (8 atoms): from 26 s (3×3×3 k-mesh, spin-polarised, light settings) to 49 s (128 k-points) on 16 vCPUs, summing to 1.9 min.", "The learned potential PET-OMat, finite-difference Hessian to precondition DFT's relaxation (8 atoms): 11 s on 4 vCPUs (AMD EPYC).", "VASP, vdW-DF-cx relaxation (8 atoms, 75 k-points, 3 steps): 74 s on 16 vCPUs (Intel Xeon).", "VASP, vdW-DF-cx single point with band energies (8 atoms, 5×5×5 k-mesh, bands at 73 k-points): 2.0 min on 16 vCPUs (AMD EPYC).", "Together these used 83 vCPU-minutes."]}}